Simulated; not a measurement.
{"formula": "TlHoSe2", "space_group": "R-3m", "property": "electric field gradients and quadrupole couplings", "method": {"name": "r²SCAN+rVV10", "program": "our DFT code", "known_error": "In our tests on 74 crystals, 83 quadrupole couplings of various elements lay typically 10% from the measured ones, and within 25% four times in five, though small ones can be far off."}, "notes": ["The gradients are for atoms at rest. Vzz is the tensor's principal value of largest size.", "Spin–orbit coupling is left out, which can move the gradients at and beside Tl. In our tests it moved some heavy elements' by next to nothing, and Bi's in Bi₂Se₃ by over half.", "We haven't compared a gradient at Tl with measurement, so the known error doesn't cover it.", "The remaining notes are on the crystal's structure and ground state.", "Ho is calculated as trivalent, with its 4f electrons held in the core, so their moment and levels are left out. Its PAW file is pslibrary's, regenerated with an added f projector that was set by agreement with VASP.", "The gap in r²SCAN+rVV10 is typically 20 to 30% too narrow, by our tests.", "With spin–orbit coupling a gap in r²SCAN+rVV10 is usually too narrow, so it needn't be nearer the real one than the gap without.", "The ground state's values with spin–orbit coupling are our DFT code's without it, plus the changes that VASP finds in r²SCAN, since our DFT code can't add it with our PAW files that hold 4f electrons in the core."], "caution": "The crystal's structure or ground state is in some doubt; see the notes after the results.", "structure": {"cell": {"a": 4.108, "c": 23.094}, "sites": [["Tl", "3a", 0, 0, 0], ["Ho", "3b", 0, 0, 0.5], ["Se", "6c", 0, 0, 0.2349]], "relaxed_in": "r²SCAN+rVV10", "starting_structure": "a calculated one from the Materials Project"}, "values": {"sites": {"Tl": {"Vzz_1e21_V_per_m2": -6.48, "asymmetry": 0.0}, "Ho": {"Vzz_1e21_V_per_m2": null}, "Se": {"Vzz_1e21_V_per_m2": 2.65, "asymmetry": 0.0, "Vzz_axis": "along c"}}}, "ground_state": {"method": "r²SCAN+rVV10", "program": "our DFT code", "energy_above_hull_meV_per_atom": 0, "magnetic_order_without_4f_moments": "none"}, "notes_on_the_results": {"notes": ["In 10²¹ V/m², Vzz comes out as +1.42 (asymmetry 0.00) at Ho. That isn't given as a value, since the 4f electrons are frozen as a round shell, which leaves out their own gradient.", "By Löwdin's projections, Se's p orbital along the axis of Vzz holds 1.53 electrons, and the two across it 1.58 each on average. These counts move charge from anions to cations, so they compare only between sites with like neighbours, and to about 0.03 electron. In our tests an imbalance of under 0.2 electron followed the gradient poorly.", "The remaining notes are on the crystal's structure and ground state.", "The ground state's band edges weren't searched for again with spin–orbit coupling, so its gap with that may be too wide."]}, "run_times": {"this_property": ["Our DFT code, r²SCAN+rVV10 single point with electric field gradients (4 atoms, 392 k-points): 11 s on 4 vCPUs (AMD EPYC).", "Our DFT code, r²SCAN+rVV10 single point (4 atoms, 392 k-points): 12 s on 4 vCPUs (AMD EPYC).", "Together these used 92 vCPU-seconds."]}}